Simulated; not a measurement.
{"formula": "Ti3Cu4In", "space_group": "P4/mmm", "property": "relaxed structure and formation energy", "method": {"name": "r²SCAN", "program": "dft", "known_error": "On alloys and other crystals with few anions or none in our tests, it missed measured formation enthalpies by 0.05 eV per atom and volumes by 1.5% on average. Its competing phases and elements may have used any of our builds. Put on one zero, their energies agreed within 0.13 meV per atom in nine of ten, but about one magnetic run in fifty ended in another state."}, "notes": ["A learned potential took the relaxation's first steps, and DFT finished it. No distortion of lower symmetry was looked for, except any that an order of spins or orbitals brings, so the crystal may be unstable against one.", "The hull is built from a list of measured and predicted phases of these elements, in the same method. Most of those were relaxed by a learned potential and then loosely by DFT, which in a few left the potential's cell as it was.", "In our tests the cohesive energies of 22 transition metals missed by 0.4 eV per atom on average, and a compound carries its elements' errors in proportion.", "The states at the Fermi level are averaged over about 0.1 eV.", "A label such as Ti1 counts that element's sites, in the structure's order.", "The formation energy is relative to ω-Ti (lower in r²SCAN than its usual form), fcc Cu and tetragonal In.", "Our list of phases has no other structure of this formula, so none was compared.", "r²SCAN can give a metal moments that are too large, or that the real one lacks, and can choose the wrong order."], "caution": "Some of these results are doubtful; see the notes after them.", "values": {"formation_energy_eV_per_atom": -0.095, "energy_above_hull_meV_per_atom": 92, "cohesive_energy_eV_per_atom": 4.1, "band_gap_eV": 0.0, "states_at_fermi_level_per_eV_per_atom": 0.56, "unenhanced_sommerfeld_coefficient_mJ_per_K2_per_mol_of_atoms": 1.31, "density_g_per_cm3": 7.24, "volume_Å3_per_atom": 14.7, "magnetic_order": "ferromagnetic", "kind_of_order_is_decided_in_this_method": false, "net_moment_μB_per_formula_unit": 2.35, "dimensions_of_bonding": 3, "is_polar": false, "nearest_neighbours_Å": {"Cu–In": 2.68, "Ti–Cu": 2.68}, "neighbours": {"Ti1": "8 Cu at 2.68 Å and 6 Ti (4 at 3.00 and 2 at 3.28 Å)", "Ti2": "8 Cu at 2.68 Å, 4 In at 3.00 Å and 2 Ti at 3.28 Å", "Ti3": "8 Cu at 2.68 Å, 4 Ti at 3.00 Å and 2 In at 3.28 Å", "Cu": "6 Ti at 2.68 Å, 2 In at 2.68 Å and 4 Cu at 3.00 Å", "In": "8 Cu at 2.68 Å and 6 Ti (4 at 3.00 and 2 at 3.28 Å)"}, "lowest_mixture_of_other_formulas": [{"formula": "Ti2Cu2In", "space_group": "P4_2/mnm", "share_of_atoms": 0.625, "formation_energy_eV_per_atom": -0.223, "structure_is_by_analogy": true}, {"formula": "TiCu2", "space_group": "Cmcm", "share_of_atoms": 0.375, "formation_energy_eV_per_atom": -0.129, "structure_is_from": "the Materials Project"}], "energy_above_that_mixture_meV_per_atom": 92}, "structure": {"cell": {"a": 4.236, "c": 6.552}, "sites": [["Ti", "1a", 0, 0, 0], ["Ti", "1b", 0, 0, 0.5], ["Ti", "1c", 0.5, 0.5, 0], ["Cu", "4i", 0, 0.5, 0.2506], ["In", "1d", 0.5, 0.5, 0.5]], "relaxed_in": "r²SCAN", "before_relaxation": {"source": "a calculated one from the Alexandria database", "space_group": "P4/mmm", "cell": {"a": 4.293, "c": 6.545}, "sites": [["Ti", "1a", 0, 0, 0], ["Ti", "1b", 0, 0, 0.5], ["Ti", "1c", 0.5, 0.5, 0], ["Cu", "4i", 0, 0.5, 0.2468], ["In", "1d", 0.5, 0.5, 0.5]]}}, "notes_on_the_results": {"notes": ["The magnetic order is undecided, since the lowest states are too close to rank with confidence."]}, "run_times": {"relaxation_and_ground_state": ["The learned potential PET-MAD, first guess at the structure, which DFT may not use (8 atoms): 10 s on 4 vCPUs (Intel Xeon).", "r²SCAN single point, 11 runs: from 6 s (8 atoms, 384 k-points, light settings) to 25 s (16 atoms, 196 k-points, spin-polarised, light settings) on 4 vCPUs (AMD EPYC), summing to 2.9 min.", "r²SCAN single point, 7 runs (spin-polarised): from 14 s (16 atoms, 192 k-points, light settings) to 54 s (32 atoms, 96 k-points, light settings) on 16 vCPUs, summing to 3.4 min.", "r²SCAN relaxation, 2 runs (8 atoms, spin-polarised): 15 s (360 k-points, 8 steps) and 20 s (384 k-points, 4 steps) on 16 vCPUs.", "r²SCAN single point with band energies (8 atoms, 784 k-points, bands at 186 k-points, spin-polarised): 26 s on 16 vCPUs (Intel Xeon).", "Together these used 83 vCPU-minutes."]}}